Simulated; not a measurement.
{"material": "amorphous SiO₂/largely crystalline HfO₂ with an oxide layer of 75% Ca and 25% La", "family": "dipole layers between amorphous silica and largely crystalline hafnia", "design": {"dopant": "La", "codopant": "Ca", "share": 75}, "added_cations_1e14_per_cm2": {"Ca": 5.44, "La": 1.81}, "method": "Learned potentials made this structure. NEP89 quenched the two films, and PET-MAD relaxed them, and then, with every mass set to 25 u, melted the middle of the stack at 5000 K, held it at 3200 K for 4.5 ps, cooled it to 1400 K in 9 ps and then to 100 K, and relaxed it. r²SCAN at 500 eV (PAW, Γ point, dipole correction) then relaxed it for up to 12 steps, towards 0.12 eV/Å. Atoms tagged 0 stayed where the potentials put them, and those tagged 2 moved as one body. The undoped stacks' and crystalline oxides' values were calculated beforehand in the DFT code, with the same PAW files. A threshold shift is the vacuum step of a blank, which is the same stack with a layer of HfO₂, less this stack's.", "check_against_measurements": "This method missed its check: for six elements, differences between mean shifts were 0.32 V off, where 0.25 was allowed and predicting no change gives 0.44. That supports a large change's direction, and not its size. The other quantities are unchecked. No measured shift was compared for Ca.", "limits": "There is no silicon channel, gate metal or fixed charge, and the layer was put at the interface by hand. The potentials have no explicit long-range electrostatics. PET-MAD's energies favour large dipoles more than r²SCAN's do, so it probably exaggerates differences between layers. The slab's free faces can set its gap. The melt's height is fixed by an assumed volume for each oxide, which the added thickness mostly repeats.", "note": "This is one small glass. Its step scatters from glass to glass by 0.6 to 1.2 V, depending on the layer, so only the mean of many is a prediction. A state's shares are as the DFT code divides it among the atoms, and another division would give other shares.", "zero_of_the_shifts": "The blank only adds HfO₂ to HfO₂, which should shift nothing, yet its vacuum step lies 0.26 ± 0.05 V from that of the stack with no layer, for an unknown cause. So the zero of these shifts is unsure by about that much, and those from the blank were mostly more negative than the measured ones.", "threshold_shift_of_all_cells_V": {"mean": -0.811, "standard_error": 0.077, "cells": 128, "mean_from_the_stack_with_no_layer": -0.547}, "r2SCAN": {"vacuum_step_hafnia_less_silica_eV": -1.177, "slab_gap_eV": 4.132, "highest_filled_state_shares": {"O": 0.95, "Si": 0.0, "Hf": 0.04, "Ca": 0.01, "La": 0.0}, "lowest_empty_state_shares": {"O": 0.41, "Si": 0.0, "Hf": 0.59, "Ca": 0.0, "La": 0.0}, "threshold_shift_V": -0.245, "largest_force_left_eV_per_angstrom": 0.102, "dopants": {"Ca": {"effective_coordination_number": 5.2, "oxygen_bond_angstrom": 2.368, "share_of_its_oxygens_on_Si": 0.46, "share_of_its_oxygens_on_Hf": 0.58}, "La": {"effective_coordination_number": 5.6, "oxygen_bond_angstrom": 2.469, "share_of_its_oxygens_on_Si": 0.64, "share_of_its_oxygens_on_Hf": 0.36}}, "Si_O_Si_bridges": 41, "oxygens_on_one_Si": 13, "O_O_bonds": 0}, "structure_from_the_learned_potentials": {"cell_angstrom": [10.5, 10.5, 29.0], "elements": "O O Si O O O O O O Si Si O Si Si Si O O O Si O O O Si O O O Si Si O O Si O O O Si O Si O O Si O O O O O Si O Si O Si Si O O Si Si Si O O O O O Si O O O O Si Si O O O O Hf Hf O Hf O O Hf O Hf O O Hf Hf O Hf O Hf O O O O O O Hf O O O O O Hf O Hf O O Hf Hf O O Hf O O O O O O O O O Hf O O O O Hf O O Hf Hf Hf O O Hf O Hf Hf O O O O O Hf O O Ca O La O O Ca Ca Ca O O La Ca O O O Ca", "tags": "10000100011111010100010000011110100100011101110110011100100100010010101011121212111122212122221111112211112121212221212212112212111122222222112211111111111111111", "positions_angstrom": [[5.303, 4.221, 10.241], [2.27, 1.735, 8.469], [4.449, 5.534, 6.271], [8.019, 7.15, 5.278], [8.524, 3.012, 6.503], [2.93, 5.297, 10.239], [5.318, 6.712, 5.53], [0.569, 9.319, 8.719], [6.514, 10.289, 7.769], [2.986, 0.804, 9.619], [2.18, 7.945, 12.014], [5.814, 8.606, 9.837], [0.252, 3.565, 14.809], [1.776, 0.326, 12.283], [6.81, 8.898, 8.586], [0.591, 2.16, 15.493], [5.598, 1.404, 5.906], [8.328, 9.041, 9.217], [6.651, 0.181, 6.171], [6.735, 7.722, 7.476], [9.37, 0.597, 7.922], [6.998, 2.65, 15.91], [8.494, 4.187, 7.616], [1.124, 5.967, 8.394], [9.398, 8.479, 6.969], [2.342, 7.92, 7.247], [1.857, 1.486, 6.881], [9.697, 3.722, 10.274], [4.266, 1.314, 10.423], [2.452, 7.083, 13.341], [9.602, 1.766, 12.372], [7.057, 4.287, 8.316], [5.034, 6.524, 11.331], [2.818, 5.676, 6.177], [5.484, 4.293, 8.661], [6.914, 3.659, 13.414], [4.62, 2.615, 6.404], [8.17, 0.663, 5.734], [8.886, 5.684, 7.199], [5.13, 8.141, 11.239], [1.342, 9.253, 12.581], [8.744, 5.753, 13.302], [1.88, 10.378, 6.649], [3.552, 8.608, 11.422], [0.33, 4.827, 10.593], [1.434, 5.83, 9.984], [4.791, 5.529, 7.866], [4.272, 5.112, 11.134], [5.852, 8.716, 12.548], [1.972, 9.331, 7.882], [1.638, 6.504, 6.928], [8.372, 4.106, 11.198], [1.368, 4.377, 14.029], [8.317, 4.334, 12.833], [9.27, 1.555, 6.599], [6.573, 7.714, 5.856], [1.317, 7.216, 10.845], [0.367, 1.914, 6.322], [4.869, 4.063, 5.671], [3.071, 0.672, 13.164], [4.868, 2.918, 8.005], [9.285, 6.987, 6.317], [3.149, 9.836, 8.874], [10.075, 2.293, 10.912], [9.59, 3.572, 8.644], [6.321, 9.27, 5.384], [6.229, 3.706, 14.971], [9.541, 9.507, 8.225], [1.8, 0.62, 10.732], [3.066, 2.214, 6.084], [4.056, 4.275, 12.463], [0.346, 6.641, 5.926], [5.101, 4.619, 19.6], [8.04, 7.134, 19.343], [8.949, 3.675, 18.01], [3.108, 0.813, 22.184], [6.596, 6.021, 20.158], [8.357, 9.905, 21.706], [3.102, 6.646, 18.069], [6.606, 7.5, 23.719], [8.788, 8.926, 16.645], [0.005, 9.974, 17.062], [9.518, 1.372, 19.843], [4.962, 10.085, 19.347], [10.107, 6.061, 22.196], [3.103, 4.686, 23.669], [8.36, 3.396, 23.292], [8.462, 0.066, 15.297], [4.858, 8.648, 23.29], [2.554, 9.98, 15.897], [1.358, 7.177, 21.903], [4.856, 1.931, 21.899], [4.858, 7.179, 21.901], [3.105, 9.937, 23.652], [7.967, 0.232, 17.68], [8.199, 10.287, 19.584], [3.627, 8.732, 18.559], [3.289, 0.713, 20.098], [6.621, 8.768, 19.345], [7.984, 6.976, 17.362], [10.106, 7.499, 23.718], [3.107, 6.06, 22.196], [1.841, 1.226, 17.957], [8.62, 3.406, 19.899], [5.134, 5.844, 17.966], [6.617, 8.71, 15.834], [6.606, 6.063, 22.193], [6.673, 0.694, 16.114], [10.111, 2.246, 23.712], [2.0, 5.161, 17.289], [8.357, 8.65, 23.29], [4.667, 3.243, 14.901], [8.362, 4.655, 21.713], [1.361, 1.93, 21.894], [1.353, 9.902, 21.705], [6.51, 0.741, 20.125], [6.61, 9.942, 23.662], [3.347, 5.901, 19.929], [4.863, 9.903, 21.706], [10.112, 4.689, 23.67], [1.881, 9.578, 17.698], [3.107, 2.243, 23.719], [6.726, 3.416, 19.696], [4.112, 7.168, 15.963], [4.853, 4.653, 21.713], [4.857, 3.396, 23.294], [10.1, 4.656, 15.845], [6.608, 4.689, 23.664], [2.25, 2.378, 19.474], [6.056, 6.815, 16.471], [0.064, 4.983, 17.896], [0.672, 3.534, 19.106], [8.356, 7.18, 21.901], [10.109, 0.811, 22.186], [6.607, 2.249, 23.715], [1.358, 8.646, 23.29], [6.607, 0.814, 22.187], [3.11, 7.497, 23.722], [10.107, 9.94, 23.661], [8.359, 1.93, 21.899], [5.611, 0.462, 14.412], [5.099, 0.495, 17.488], [1.36, 3.395, 23.292], [1.358, 4.651, 21.71], [6.314, 5.287, 15.303], [3.377, 5.211, 14.44], [9.688, 8.283, 15.026], [4.984, 2.017, 12.456], [9.571, 5.746, 19.631], [9.261, 8.686, 19.014], [7.739, 9.492, 13.475], [0.4, 10.32, 14.877], [0.113, 6.424, 14.229], [8.284, 0.922, 12.444], [3.816, 3.25, 18.8], [4.205, 9.094, 14.435], [3.395, 1.791, 16.324], [0.444, 1.037, 12.938], [1.354, 7.652, 17.804], [9.517, 3.168, 13.435], [9.964, 1.678, 17.44]]}, "structure_after_r2SCAN": {"cell_angstrom": [10.5, 10.5, 29.0], "elements": "O O Si O O O O O O Si Si O Si Si Si O O O Si O O O Si O O O Si Si O O Si O O O Si O Si O O Si O O O O O Si O Si O Si Si O O Si Si Si O O O O O Si O O O O Si Si O O O O Hf Hf O Hf O O Hf O Hf O O Hf Hf O Hf O Hf O O O O O O Hf O O O O O Hf O Hf O O Hf Hf O O Hf O O O O O O O O O Hf O O O O Hf O O Hf Hf Hf O O Hf O Hf Hf O O O O O Hf O O Ca O La O O Ca Ca Ca O O La Ca O O O Ca", "tags": "10000100011111010100010000011110100100011101110110011100100100010010101011121212111122212122221111112211112121212221212212112212111122222222112211111111111111111", "positions_angstrom": [[5.292, 4.207, 10.24], [2.27, 1.735, 8.469], [4.449, 5.534, 6.271], [8.019, 7.15, 5.278], [8.524, 3.012, 6.503], [2.935, 5.305, 10.227], [5.318, 6.712, 5.53], [0.569, 9.319, 8.719], [6.514, 10.289, 7.769], [2.994, 0.803, 9.604], [2.191, 7.954, 11.982], [5.804, 8.615, 9.815], [0.273, 3.59, 14.625], [1.742, 0.346, 12.247], [6.81, 8.898, 8.586], [0.674, 2.212, 15.34], [5.598, 1.404, 5.906], [8.329, 9.039, 9.216], [6.651, 0.181, 6.171], [6.735, 7.722, 7.476], [9.37, 0.597, 7.922], [7.025, 2.734, 15.811], [8.494, 4.187, 7.616], [1.124, 5.967, 8.394], [9.398, 8.479, 6.969], [2.342, 7.92, 7.247], [1.857, 1.486, 6.881], [9.701, 3.72, 10.259], [4.285, 1.298, 10.383], [2.471, 7.108, 13.313], [9.54, 1.748, 12.301], [7.057, 4.287, 8.316], [5.058, 6.522, 11.286], [2.818, 5.676, 6.177], [5.484, 4.293, 8.661], [6.877, 3.641, 13.306], [4.62, 2.615, 6.404], [8.17, 0.663, 5.734], [8.886, 5.684, 7.199], [5.132, 8.134, 11.212], [1.348, 9.261, 12.532], [8.681, 5.757, 13.214], [1.88, 10.378, 6.649], [3.556, 8.605, 11.374], [0.335, 4.817, 10.59], [1.435, 5.822, 9.984], [4.791, 5.529, 7.866], [4.274, 5.121, 11.129], [5.854, 8.715, 12.512], [1.972, 9.331, 7.882], [1.638, 6.504, 6.928], [8.354, 4.106, 11.128], [1.339, 4.395, 13.779], [8.28, 4.329, 12.755], [9.27, 1.555, 6.599], [6.573, 7.714, 5.856], [1.301, 7.21, 10.843], [0.367, 1.914, 6.322], [4.869, 4.063, 5.671], [3.002, 0.72, 13.164], [4.868, 2.918, 8.005], [9.285, 6.987, 6.317], [3.149, 9.836, 8.874], [10.064, 2.279, 10.865], [9.59, 3.572, 8.644], [6.321, 9.27, 5.384], [6.202, 3.733, 14.858], [9.541, 9.507, 8.225], [1.801, 0.644, 10.704], [3.066, 2.214, 6.084], [4.055, 4.31, 12.468], [0.346, 6.641, 5.926], [5.153, 4.616, 19.404], [8.105, 7.174, 19.193], [9.069, 3.76, 17.799], [3.168, 0.852, 21.982], [6.648, 6.05, 19.961], [8.417, 9.944, 21.503], [3.184, 6.675, 17.866], [6.666, 7.539, 23.516], [8.762, 8.955, 16.483], [-0.004, 9.965, 16.905], [9.587, 1.442, 19.628], [5.0, 10.102, 19.165], [10.167, 6.1, 21.993], [3.163, 4.726, 23.467], [8.42, 3.435, 23.089], [8.467, 0.117, 15.132], [4.918, 8.687, 23.087], [2.526, 9.919, 15.835], [1.418, 7.216, 21.701], [4.916, 1.97, 21.696], [4.918, 7.218, 21.698], [3.165, 9.976, 23.45], [7.991, 0.267, 17.5], [8.249, 10.351, 19.398], [3.621, 8.742, 18.405], [3.352, 0.724, 19.905], [6.678, 8.796, 19.154], [8.02, 7.008, 17.208], [10.166, 7.538, 23.516], [3.167, 6.099, 21.993], [1.822, 1.192, 17.833], [8.698, 3.513, 19.674], [5.206, 5.825, 17.78], [6.644, 8.73, 15.669], [6.666, 6.102, 21.99], [6.697, 0.779, 15.962], [10.171, 2.285, 23.51], [2.127, 5.221, 16.927], [8.417, 8.69, 23.088], [4.654, 3.237, 14.839], [8.422, 4.694, 21.51], [1.421, 1.97, 21.691], [1.413, 9.942, 21.503], [6.549, 0.773, 19.925], [6.67, 9.982, 23.459], [3.414, 5.917, 19.721], [4.923, 9.943, 21.504], [10.172, 4.728, 23.467], [1.825, 9.537, 17.629], [3.167, 2.282, 23.516], [6.812, 3.456, 19.45], [4.161, 7.22, 15.889], [4.913, 4.692, 21.51], [4.917, 3.435, 23.091], [10.164, 4.713, 15.656], [6.668, 4.729, 23.461], [2.272, 2.381, 19.31], [6.119, 6.828, 16.315], [0.196, 5.097, 17.667], [0.826, 3.642, 18.827], [8.416, 7.219, 21.699], [10.169, 0.851, 21.983], [6.667, 2.288, 23.512], [1.418, 8.686, 23.088], [6.667, 0.853, 21.984], [3.17, 7.536, 23.519], [10.167, 9.98, 23.458], [8.419, 1.97, 21.696], [5.562, 0.535, 14.323], [5.128, 0.489, 17.31], [1.42, 3.434, 23.089], [1.418, 4.69, 21.508], [6.264, 5.322, 15.118], [3.304, 5.205, 14.479], [9.641, 8.312, 14.843], [4.957, 2.033, 12.406], [9.63, 5.763, 19.456], [9.306, 8.737, 18.863], [7.8, 9.433, 13.355], [0.434, 10.277, 14.77], [0.085, 6.448, 14.033], [8.216, 0.916, 12.325], [3.846, 3.245, 18.646], [4.231, 9.1, 14.394], [3.339, 1.726, 16.125], [0.371, 1.005, 12.868], [1.327, 7.571, 17.717], [9.472, 3.156, 13.358], [10.014, 1.723, 17.251]]}, "run_times": ["melt and quench of 2 cells with the learned potential PET-MAD, 64 runs (161 atoms): 1,942 to 5,912 s each on 4 vCPUs (AMD EPYC, Intel Xeon).", "r²SCAN relaxation, 128 runs (161 atoms): 113 to 760 s each on 16 vCPUs (AMD EPYC, Intel Xeon).", "HSE06 single point, 4 runs (161 atoms): 579 to 783 s each on 16 vCPUs (AMD EPYC, Intel Xeon)."]}